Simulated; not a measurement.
{"series": "S on Te in 2H-MoTe₂", "what_changes": "the dopant's concentration, and with it the shape of its ordered array", "about": "These values are gathered from the members' own records, and the series may have further members that aren't given here. A pair of members is compared in the methods that have both. The methods disagree on it if two put it in opposite orders, each by more than any stated margin, and it's otherwise too close to tell if one is within that margin. Signs are counted likewise. A percentage is null where the mean size is within the margin. Agreement between methods doesn't show that they're right.", "quantities": [{"quantity": "free electrons for each dopant, with holes negative", "methods_and_checks": ["Plane-wave PAW calculations in VASP 6.6.1 (our patched build) of ordered supercells with the undoped lattice, on r²SCAN's structures (with rVV10 in a layered host), with no spin–orbit coupling. Our own script unfolds their bands onto the host's."], "members": [{"member": "1% of the Te sites (2.6×10²⁰ cm⁻³)", "r²SCAN": 0.0, "TASK": 0.0, "LAK": 0.0}, {"member": "2.08% of the Te sites (5.4×10²⁰ cm⁻³)", "HSE06": 0.0, "r²SCAN": 0.0, "TASK": 0.0, "LAK": 0.0}, {"member": "6.25% of the Te sites (1.6×10²¹ cm⁻³)", "note": "In HSE06, r²SCAN and LAK a band edge isn't well defined. In TASK other states lie between the host's edges, so the cell's own gap is narrower.", "HSE06": 0.0, "r²SCAN": 0.0, "TASK": 0.0, "LAK": 0.0}], "agreement": {"margin": 0.15, "all methods": {"on_each_member's_sign": {"agree": 0, "disagree": 0, "too_close_to_tell": 3}, "on_each_pair's_order": {"agree": 0, "disagree": 0, "too_close_to_tell": 3}}, "TASK against r²SCAN": {"on_each_member's_sign": {"agree": 0, "disagree": 0, "too_close_to_tell": 3}, "on_each_pair's_order": {"agree": 0, "disagree": 0, "too_close_to_tell": 3}, "mean_difference": 0.0, "mean_absolute_difference_as_percent_of_the_mean_size": null, "mean_absolute_difference_in_changes_between_members_as_percent_of_their_mean_size": null}, "LAK against r²SCAN": {"on_each_member's_sign": {"agree": 0, "disagree": 0, "too_close_to_tell": 3}, "on_each_pair's_order": {"agree": 0, "disagree": 0, "too_close_to_tell": 3}, "mean_difference": 0.0, "mean_absolute_difference_as_percent_of_the_mean_size": null, "mean_absolute_difference_in_changes_between_members_as_percent_of_their_mean_size": null}, "HSE06 against r²SCAN": {"on_each_member's_sign": {"agree": 0, "disagree": 0, "too_close_to_tell": 2}, "on_each_pair's_order": {"agree": 0, "disagree": 0, "too_close_to_tell": 1}, "mean_difference": 0.0, "mean_absolute_difference_as_percent_of_the_mean_size": null, "mean_absolute_difference_in_changes_between_members_as_percent_of_their_mean_size": null}}}, {"quantity": "the gap between the cell's own filled and empty bands, at the undoped lattice, in eV", "methods_and_checks": ["Plane-wave PAW calculations in VASP 6.6.1 (our patched build) of ordered supercells with the undoped lattice, on r²SCAN's structures (with rVV10 in a layered host), with no spin–orbit coupling. Our own script unfolds their bands onto the host's. It's over the k-points that were run, and counts the dopant's own bands. It's negative where they overlap, and isn't given where the carriers are clearly free or a band is partly filled."], "members": [{"member": "1% of the Te sites (2.6×10²⁰ cm⁻³)", "r²SCAN": 0.866, "TASK": 1.072, "LAK": 0.927}, {"member": "2.08% of the Te sites (5.4×10²⁰ cm⁻³)", "HSE06": 1.176, "r²SCAN": 0.868, "TASK": 1.03, "LAK": 0.931}, {"member": "6.25% of the Te sites (1.6×10²¹ cm⁻³)", "note": "In HSE06, r²SCAN and LAK a band edge isn't well defined. In TASK other states lie between the host's edges, so the cell's own gap is narrower.", "HSE06": 1.02, "r²SCAN": 0.705, "TASK": 0.801, "LAK": 0.787}], "agreement": {"margin": 0.01, "all methods": {"on_each_member's_sign": {"agree": 3, "disagree": 0}, "on_each_pair's_order": {"agree": 2, "disagree": 0, "too_close_to_tell": 1}}, "TASK against r²SCAN": {"on_each_member's_sign": {"agree": 3, "disagree": 0}, "on_each_pair's_order": {"agree": 2, "disagree": 0, "too_close_to_tell": 1}, "mean_difference": 0.155, "mean_absolute_difference_as_percent_of_the_mean_size": 19.0, "mean_absolute_difference_in_changes_between_members_as_percent_of_their_mean_size": 67.5}, "LAK against r²SCAN": {"on_each_member's_sign": {"agree": 3, "disagree": 0}, "on_each_pair's_order": {"agree": 2, "disagree": 0, "too_close_to_tell": 1}, "mean_difference": 0.0687, "mean_absolute_difference_as_percent_of_the_mean_size": 8.4, "mean_absolute_difference_in_changes_between_members_as_percent_of_their_mean_size": 12.9}, "HSE06 against r²SCAN": {"on_each_member's_sign": {"agree": 2, "disagree": 0}, "on_each_pair's_order": {"agree": 1, "disagree": 0}, "mean_difference": 0.311, "mean_absolute_difference_as_percent_of_the_mean_size": 39.6, "mean_absolute_difference_in_changes_between_members_as_percent_of_their_mean_size": 4.3}}}, {"quantity": "the change in the gap between the host's band edges, at the undoped lattice, in eV", "methods_and_checks": ["Plane-wave PAW calculations in VASP 6.6.1 (our patched build) of ordered supercells with the undoped lattice, on r²SCAN's structures (with rVV10 in a layered host), with no spin–orbit coupling. Our own script unfolds their bands onto the host's. None of these functionals has the carriers' dynamical screening, which narrows a real doped crystal's gap, and only the hybrid has part of their exchange. The gap's narrowing by carriers missed our check: for Si in β-Ga₂O₃ and Zn in GaAs, HSE06 gave only about 12% of that inferred from measurements, and the meta-GGAs about 5%. For 11 isovalent dopants in tetrahedral hosts and In₂O₃, HSE06's change of gap, with the lattice free, always had the measured sign, and a median error of 0.02 eV, or 18% (15 to 34% in the meta-GGAs). It missed our check on the differences between one host's dopants. The array's shape matters. For 147 dopants in two shapes of cell, scaled to one concentration, r²SCAN's change of gap differed by a median of 0.012 eV (28% of it), and for one in ten by over 0.04 eV, or more than its own size. The edges are the host's own, at Γ and at 0.58 of the way from Γ to K, and each is the mean of any states that the dopant splits, at one k-point of the cell. Its own states, a split-off one or another valley may lie further into the gap."], "members": [{"member": "1% of the Te sites (2.6×10²⁰ cm⁻³)", "r²SCAN": -0.002, "TASK": -0.003, "LAK": -0.003}, {"member": "2.08% of the Te sites (5.4×10²⁰ cm⁻³)", "HSE06": -0.004, "r²SCAN": -0.009, "TASK": -0.02, "LAK": -0.011}, {"member": "6.25% of the Te sites (1.6×10²¹ cm⁻³)", "note": "In HSE06, r²SCAN and LAK a band edge isn't well defined. In TASK other states lie between the host's edges, so the cell's own gap is narrower.", "TASK": 0.003}], "agreement": {"margin": 0.01, "all methods": {"on_each_member's_sign": {"agree": 0, "disagree": 0, "too_close_to_tell": 2}, "on_each_pair's_order": {"agree": 0, "disagree": 0, "too_close_to_tell": 1}}, "r²SCAN against TASK": {"on_each_member's_sign": {"agree": 0, "disagree": 0, "too_close_to_tell": 2}, "on_each_pair's_order": {"agree": 0, "disagree": 0, "too_close_to_tell": 1}, "mean_difference": 0.006, "mean_absolute_difference_as_percent_of_the_mean_size": 52.2, "mean_absolute_difference_in_changes_between_members_as_percent_of_their_mean_size": 58.8}, "LAK against TASK": {"on_each_member's_sign": {"agree": 1, "disagree": 0, "too_close_to_tell": 1}, "on_each_pair's_order": {"agree": 0, "disagree": 0, "too_close_to_tell": 1}, "mean_difference": 0.0045, "mean_absolute_difference_as_percent_of_the_mean_size": 39.1, "mean_absolute_difference_in_changes_between_members_as_percent_of_their_mean_size": 52.9}}}, {"quantity": "the change in the gap once the lattice is free, in eV", "methods_and_checks": ["Plane-wave PAW calculations in VASP 6.6.1 (our patched build) of ordered supercells with the undoped lattice, on r²SCAN's structures (with rVV10 in a layered host), with no spin–orbit coupling. Our own script unfolds their bands onto the host's. None of these functionals has the carriers' dynamical screening, which narrows a real doped crystal's gap, and only the hybrid has part of their exchange. The gap's narrowing by carriers missed our check: for Si in β-Ga₂O₃ and Zn in GaAs, HSE06 gave only about 12% of that inferred from measurements, and the meta-GGAs about 5%. For 11 isovalent dopants in tetrahedral hosts and In₂O₃, HSE06's change of gap, with the lattice free, always had the measured sign, and a median error of 0.02 eV, or 18% (15 to 34% in the meta-GGAs). It missed our check on the differences between one host's dopants. The array's shape matters. For 147 dopants in two shapes of cell, scaled to one concentration, r²SCAN's change of gap differed by a median of 0.012 eV (28% of it), and for one in ten by over 0.04 eV, or more than its own size. The edges are the host's own, at Γ and at 0.58 of the way from Γ to K, and each is the mean of any states that the dopant splits, at one k-point of the cell. Its own states, a split-off one or another valley may lie further into the gap. To that is added the undoped host's change of gap, in r²SCAN+rVV10, under the strain that would free the doped cell."], "members": [{"member": "1% of the Te sites (2.6×10²⁰ cm⁻³)", "r²SCAN": 0.001, "TASK": 0.001, "LAK": 0.0}, {"member": "2.08% of the Te sites (5.4×10²⁰ cm⁻³)", "HSE06": 0.003, "r²SCAN": -0.002, "TASK": -0.013, "LAK": -0.004}, {"member": "6.25% of the Te sites (1.6×10²¹ cm⁻³)", "note": "In HSE06, r²SCAN and LAK a band edge isn't well defined. In TASK other states lie between the host's edges, so the cell's own gap is narrower.", "TASK": 0.018}], "agreement": {"margin": 0.01, "all methods": {"on_each_member's_sign": {"agree": 0, "disagree": 0, "too_close_to_tell": 2}, "on_each_pair's_order": {"agree": 0, "disagree": 0, "too_close_to_tell": 1}}, "r²SCAN against TASK": {"on_each_member's_sign": {"agree": 0, "disagree": 0, "too_close_to_tell": 2}, "on_each_pair's_order": {"agree": 0, "disagree": 0, "too_close_to_tell": 1}, "mean_difference": 0.0055, "mean_absolute_difference_as_percent_of_the_mean_size": null, "mean_absolute_difference_in_changes_between_members_as_percent_of_their_mean_size": 78.6}, "LAK against TASK": {"on_each_member's_sign": {"agree": 0, "disagree": 0, "too_close_to_tell": 2}, "on_each_pair's_order": {"agree": 0, "disagree": 0, "too_close_to_tell": 1}, "mean_difference": 0.004, "mean_absolute_difference_as_percent_of_the_mean_size": null, "mean_absolute_difference_in_changes_between_members_as_percent_of_their_mean_size": 71.4}}}, {"quantity": "the lattice's mean linear strain over the dopants' density, in Å³", "methods_and_checks": ["r²SCAN+rVV10 in VASP 6.6.1 (our patched build): the stress of an ordered supercell, relaxed at the undoped lattice, over the host's stiffness. Against measured lattices, for 17 dopants in Si, Ge, diamond, GaAs, GaSb and two oxides, the median error in the strain over the dopants' density was 0.25 Å³, or 9%, with every sign right, which passed our check. In those oxides, Nb's in SrTiO₃ was 1% too large, and Sn's in In₂O₃ 37% too small. It has no layered host."], "members": [{"member": "1% of the Te sites (2.6×10²⁰ cm⁻³)", "r²SCAN+rVV10": -2.96}, {"member": "2.08% of the Te sites (5.4×10²⁰ cm⁻³)", "r²SCAN+rVV10": -2.99}, {"member": "6.25% of the Te sites (1.6×10²¹ cm⁻³)", "note": "In HSE06, r²SCAN and LAK a band edge isn't well defined. In TASK other states lie between the host's edges, so the cell's own gap is narrower.", "r²SCAN+rVV10": -3.23}]}, {"quantity": "the strain across c over the dopants' density, in Å³", "methods_and_checks": ["r²SCAN+rVV10 in VASP 6.6.1 (our patched build): the stress of an ordered supercell, relaxed at the undoped lattice, over the host's stiffness. Against measured lattices, for 17 dopants in Si, Ge, diamond, GaAs, GaSb and two oxides, the median error in the strain over the dopants' density was 0.25 Å³, or 9%, with every sign right, which passed our check. In those oxides, Nb's in SrTiO₃ was 1% too large, and Sn's in In₂O₃ 37% too small. It has no layered host."], "members": [{"member": "1% of the Te sites (2.6×10²⁰ cm⁻³)", "r²SCAN+rVV10": -4.58}, {"member": "2.08% of the Te sites (5.4×10²⁰ cm⁻³)", "r²SCAN+rVV10": -4.56}, {"member": "6.25% of the Te sites (1.6×10²¹ cm⁻³)", "note": "In HSE06, r²SCAN and LAK a band edge isn't well defined. In TASK other states lie between the host's edges, so the cell's own gap is narrower.", "r²SCAN+rVV10": -4.6}]}, {"quantity": "the strain along c over the dopants' density, in Å³", "methods_and_checks": ["r²SCAN+rVV10 in VASP 6.6.1 (our patched build): the stress of an ordered supercell, relaxed at the undoped lattice, over the host's stiffness. Against measured lattices, for 17 dopants in Si, Ge, diamond, GaAs, GaSb and two oxides, the median error in the strain over the dopants' density was 0.25 Å³, or 9%, with every sign right, which passed our check. In those oxides, Nb's in SrTiO₃ was 1% too large, and Sn's in In₂O₃ 37% too small. It has no layered host."], "members": [{"member": "1% of the Te sites (2.6×10²⁰ cm⁻³)", "r²SCAN+rVV10": 0.29}, {"member": "2.08% of the Te sites (5.4×10²⁰ cm⁻³)", "r²SCAN+rVV10": 0.15}, {"member": "6.25% of the Te sites (1.6×10²¹ cm⁻³)", "note": "In HSE06, r²SCAN and LAK a band edge isn't well defined. In TASK other states lie between the host's edges, so the cell's own gap is narrower.", "r²SCAN+rVV10": -0.49}]}]}